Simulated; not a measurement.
{"formula": "Sc8Ni2Rh", "space_group": "C2/m", "property": "plasma frequency and Fermi velocity", "method": {"name": "r²SCAN", "program": "The DFT code and BoltzTraP2 26.3.1", "known_error": "In our tests on 28 metals, its plasma frequencies missed the measured ones by 13% in the median and were mostly too high, most of all in the magnets Fe and FeSn, at 1.7 and 2.6 times the measured."}, "notes": ["BoltzTraP2 interpolated the bands from 783 irreducible k-points. The sums over the Fermi surface are at 300 K, without spin–orbit coupling. The plasma frequency is Drude's, unscreened. All electrons are taken to have one mean free path λ, which isn't calculated. Correlations that make electrons heavier are left out."], "values": {"plasma_frequency_eV": 1.8, "rms_fermi_velocity_1e5_m_per_s": 1.72, "resistivity_times_mean_free_path_1e-16_ohm_m2": 28.3, "lowest_plasma_frequency_eV": 1.36, "highest_plasma_frequency_eV": 2.25, "resistivity_times_mean_free_path_along_best_axis_1e-16_ohm_m2": 18.5, "resistivity_times_mean_free_path_along_worst_axis_1e-16_ohm_m2": 46.4}, "structure": {"cell": {"a": 15.719, "b": 4.679, "c": 6.238, "beta": 109.16}, "sites": [["Sc", "4i", 0.0979, 0, 0.453], ["Sc", "4i", 0.1721, 0, 0.9747], ["Sc", "4i", 0.3046, 0, 0.6908], ["Sc", "4i", 0.4667, 0, 0.2097], ["Ni", "4i", 0.3186, 0, 0.3041], ["Rh", "2a", 0, 0, 0]], "relaxed_in": "r²SCAN", "starting_structure": "a calculated one from the Alexandria database"}, "ground_state": {"method": "r²SCAN", "program": "dft", "energy_above_hull_meV_per_atom": 0, "magnetic_order": "none"}, "notes_on_the_results": {"notes": ["The plasma frequency is 2.25 eV along b, 1.69 at 3° from c and 1.36 at 3° from the normal to the bc plane, with a root mean square of 1.80. On their own k-mesh, these sums have 0.83 states per eV and atom at the Fermi level.", "The resistivity times λ is 18.5 × 10⁻¹⁶ Ω m² along b, 33.1 at 2° from c and 46.4 at 2° from the normal to the bc plane, with a harmonic mean of 28.3."]}, "run_times": {"this_property": ["r²SCAN single point with band energies, 5 runs (11 atoms, 243 k-points): from 17 s (bands at 112 k-points) to 31 s (bands at 783 k-points) on 16 vCPUs (AMD EPYC), summing to 1.8 min.", "BoltzTraP2, band interpolation and Boltzmann transport, 3 runs (11 atoms): from 3 s (8 bands, 112 irreducible k-points) to 5 s (8 bands, 783 irreducible k-points) on 4 vCPUs (Intel Xeon), summing to 11 s.", "Together these used 30 vCPU-minutes."]}}